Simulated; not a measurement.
{"formula": "Sr3Au2Sb2", "space_group": "C2/m", "property": "plasma frequency and Fermi velocity", "method": {"name": "r²SCAN+rVV10", "program": "The DFT code and BoltzTraP2 26.3.1", "known_error": "In our tests on 28 metals, its plasma frequencies missed the measured ones by 13% in the median and were mostly too high, most of all in the magnets Fe and FeSn, at 1.7 and 2.6 times the measured."}, "notes": ["BoltzTraP2 interpolated the bands from 2018 irreducible k-points. The sums over the Fermi surface are at 300 K, without spin–orbit coupling. The plasma frequency is Drude's, unscreened. All electrons are taken to have one mean free path λ, which isn't calculated. Correlations that make electrons heavier are left out."], "values": {"plasma_frequency_eV": 3.12, "rms_fermi_velocity_1e5_m_per_s": 5.01, "resistivity_times_mean_free_path_1e-16_ohm_m2": 29.8, "lowest_plasma_frequency_eV": 1.48, "highest_plasma_frequency_eV": 4.06, "resistivity_times_mean_free_path_along_best_axis_1e-16_ohm_m2": 18.0, "resistivity_times_mean_free_path_along_worst_axis_1e-16_ohm_m2": 79.6}, "structure": {"cell": {"a": 11.668, "b": 4.718, "c": 8.064, "beta": 109.56}, "sites": [["Sr", "2a", 0, 0, 0], ["Sr", "4i", 0.1677, 0, 0.6499], ["Au", "4i", 0.3134, 0, 0.0613], ["Sb", "4i", 0.4551, 0, 0.6684]], "relaxed_in": "r²SCAN+rVV10", "starting_structure": "a calculated one from the Alexandria database"}, "ground_state": {"method": "r²SCAN+rVV10", "program": "dft", "energy_above_hull_meV_per_atom": 79, "magnetic_order": "none"}, "notes_on_the_results": {"notes": ["The plasma frequency is 4.06 eV at 17° from c, 3.24 along b and 1.48 at 17° from the normal to the bc plane, with a root mean square of 3.12. On their own k-mesh, these sums have 0.44 states per eV and atom at the Fermi level.", "The resistivity times λ is 18.0 × 10⁻¹⁶ Ω m² at 18° from c, 30.6 along b and 79.6 at 18° from the normal to the bc plane, with a harmonic mean of 29.8."]}, "run_times": {"this_property": ["r²SCAN+rVV10 single point with band energies, 7 runs (7 atoms, 240 k-points): from 11 s (bands at 113 k-points) to 35 s (bands at 2,018 k-points) on 16 vCPUs (AMD EPYC), summing to 2.4 min.", "BoltzTraP2, band interpolation and Boltzmann transport, 4 runs (7 atoms, 2 bands): from 4 s (113 irreducible k-points) to 16 s (2,018 irreducible k-points) on 4 vCPUs (AMD EPYC), summing to 28 s.", "Together these used 39 vCPU-minutes."]}}